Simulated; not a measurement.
{"material": "amorphous Ge₀.₆Mg₀.₄O₁.₃₇N₀.₁₅ on GaN", "family": "amorphous insulators on GaN and silicon carbide", "design": {"channel": "GaN", "host": "Ge", "guest": "Mg", "share": 0.4, "nitrogen": 0.1}, "what": "one cell of amorphous Ge₀.₆Mg₀.₄O₁.₃₇N₀.₁₅", "formula": "Mg19Ge29N8O65", "method": "Quenched from the melt with the learned potential PET-MAD, which also gave the vibrations, and relaxed with its cell in r²SCAN (our DFT code). The gap with vibrations is from one snapshot, so its difference from the gap at rest is noisy. A gap is at Γ. It passes over one filled level for every 20 anions, and up to as many empty ones that are spread over fewer than ten atoms. The optical permittivity is from r²SCAN in VASP.", "check_against_measurements": {"summary": "Barriers for holes were compared with 18 photoemission values from three groups, mostly of simple oxides on GaN. A change of insulator within one group's values was 0.63 eV off, against 1.03 eV for predicting no change, but among the metal oxides alone it was hardly better than predicting no change. Barriers for electrons failed the same check (1.6 eV off, no better than no change), and oxynitrides, the interface's own dipole and the other properties are unchecked.", "properties": {"barrier for holes": {"bar": "missed, with an error in a change of 0.63 eV, where 0.5 was allowed and predicting no change gives 1.03", "least_change_taken_as_resolved": "0.65 eV"}}, "failed": {"barrier for electrons": "an error in a change of 1.63 eV, against a bar of 0.50 and 1.60 for predicting no change"}}, "known_limit": "Against 12 measured cases on GaN and SiC, ten of this method's conduction edges were within about 0.8 eV, as often high as low. MgO's was about 3 eV too low, and that of an oxide of Al and Ti 1.5 eV too high. So a change in the barrier for electrons between insulators was no better than predicting none.", "caveats": ["By our own rule, a cell is partly crystallised if its cations' strongest Bragg peak is over half a perfect crystal's. Glassy ones have 0.15 to 0.4 of it, and some lie between.", "The hybrid's gaps of these glasses can miss those of real films by about 2 eV either way. Silica's is 9.9 eV against a measured 8.9 (Afanas'ev and Stesmans, 2000), and MgO's barriers on GaN are 2.3 eV for holes and 0.1 for electrons, against a measured 1.2 and 2.8 (Supardan and colleagues, 2019)."], "quench_ps": 14.1, "partly_crystallised": false, "density_g_cm3": 3.583, "optical_permittivity_zz": 2.839, "gap_ev": {"r2scan": 2.873, "hse06": 3.851, "dielectric_dependent_pbe0": 5.533, "dielectric_dependent_pbe0_with_vibrations": 5.586}, "cations": {"Ge": {"anions_around": 4.034, "median_bond_angstrom": 1.774}, "Mg": {"anions_around": 4.632, "median_bond_angstrom": 2.04}}, "largest_force_left_ev_angstrom": 0.048, "structure_from_learned_potential": {"lattice_angstrom": [[12.015, 0.0, 0.0], [0.0, 12.015, 0.0], [0.0, 0.0, 12.015]], "sites_fractional": [["Ge", 0.9688, 0.3971, 0.5004], ["Ge", 0.6198, 0.1799, 0.4513], ["O", 0.9529, 0.6259, 0.2056], ["Ge", 0.8252, 0.2485, 0.8841], ["N", 0.8349, 0.3988, 0.9037], ["N", 0.9889, 0.8879, 0.175], ["O", 0.9294, 0.3149, 0.3934], ["Mg", 0.8907, 0.155, 0.6143], ["Mg", 0.6353, 0.0101, 0.1313], ["O", 0.7229, 0.1361, 0.2017], ["Ge", 0.1763, 0.0686, 0.615], ["O", 0.7246, 0.2089, 0.5455], ["Ge", 0.5127, 0.7595, 0.8939], ["O", 0.4949, 0.232, 0.5205], ["N", 0.61, 0.655, 0.8632], ["O", 0.9869, 0.9633, 0.3725], ["Ge", 0.9756, 0.8295, 0.3145], ["Mg", 0.6692, 0.1343, 0.6951], ["O", 0.7865, 0.9952, 0.0596], ["Mg", 0.3738, 0.5474, 0.6331], ["O", 0.5007, 0.0879, 0.7109], ["O", 0.1805, 0.0167, 0.2272], ["O", 0.2796, 0.7503, 0.5879], ["O", 0.0996, 0.7134, 0.0427], ["Mg", 0.12, 0.438, 0.7351], ["Mg", 0.73, 0.3619, 0.6252], ["O", 0.7697, 0.5645, 0.0663], ["O", 0.8145, 0.1918, 0.7557], ["Ge", 0.0382, 0.0221, 0.2441], ["O", 0.7072, 0.2129, 0.9693], ["O", 0.4396, 0.9058, 0.561], ["Ge", 0.0568, 0.5886, 0.1051], ["Ge", 0.6505, 0.5598, 0.441], ["O", 0.8744, 0.7472, 0.3792], ["O", 0.7826, 0.0177, 0.6344], ["Ge", 0.8754, 0.6034, 0.3264], ["O", 0.3441, 0.8721, 0.3774], ["O", 0.9916, 0.5507, 0.7487], ["Ge", 0.4481, 0.5691, 0.2456], ["Mg", 0.6122, 0.5859, 0.7], ["O", 0.177, 0.5381, 0.1638], ["O", 0.2157, 0.3176, 0.0789], ["O", 0.4727, 0.2968, 0.918], ["Ge", 0.8016, 0.8937, 0.9638], ["O", 0.2437, 0.0167, 0.7325], ["Ge", 0.0888, 0.6379, 0.44], ["O", 0.3714, 0.4473, 0.2372], ["Mg", 0.2527, 0.0235, 0.0724], ["O", 0.3465, 0.4252, 0.5124], ["O", 0.5407, 0.9029, 0.2254], ["N", 0.1744, 0.348, 0.3212], ["O", 0.9338, 0.201, 0.9683], ["O", 0.1376, 0.9386, 0.9869], ["Ge", 0.4968, 0.3452, 0.7768], ["O", 0.6218, 0.292, 0.7339], ["Ge", 0.685, 0.5112, 0.178], ["O", 0.5119, 0.5509, 0.3781], ["O", 0.1784, 0.95, 0.5222], ["O", 0.3133, 0.1012, 0.9473], ["Ge", 0.8642, 0.4268, 0.052], ["Ge", 0.2336, 0.4026, 0.1945], ["Ge", 0.4952, 0.8158, 0.6661], ["Ge", 0.0427, 0.8467, 0.0413], ["O", 0.7331, 0.9165, 0.8394], ["Mg", 0.4987, 0.9323, 0.3863], ["Ge", 0.8633, 0.5055, 0.7995], ["O", 0.5342, 0.2456, 0.1296], ["O", 0.9394, 0.846, 0.9322], ["O", 0.3922, 0.7007, 0.2292], ["O", 0.5429, 0.0587, 0.9863], ["O", 0.2918, 0.1429, 0.5542], ["O", 0.6065, 0.2891, 0.3455], ["O", 0.319, 0.884, 0.1301], ["N", 0.9575, 0.5521, 0.4433], ["O", 0.4849, 0.6737, 0.6375], ["O", 0.8976, 0.356, 0.6174], ["O", 0.623, 0.4433, 0.5227], ["O", 0.1033, 0.7543, 0.3436], ["O", 0.9876, 0.5146, 0.0033], ["Mg", 0.0654, 0.3204, 0.9911], ["Ge", 0.3007, 0.8755, 0.5154], ["O", 0.8667, 0.7887, 0.6841], ["Mg", 0.8537, 0.1389, 0.098], ["Mg", 0.231, 0.8617, 0.2665], ["Mg", 0.488, 0.3824, 0.4452], ["O", 0.7548, 0.5081, 0.7053], ["O", 0.121, 0.7773, 0.7793], ["Mg", 0.9643, 0.7266, 0.8046], ["Mg", 0.8683, 0.6843, 0.5604], ["O", 0.9651, 0.3557, 0.1303], ["O", 0.8433, 0.6378, 0.8731], ["O", 0.7412, 0.78, 0.0337], ["O", 0.1115, 0.4037, 0.5505], ["O", 0.5076, 0.7767, 0.0352], ["O", 0.6374, 0.838, 0.6483], ["O", 0.5967, 0.0506, 0.4041], ["O", 0.1534, 0.3387, 0.8564], ["O", 0.2127, 0.5709, 0.4228], ["Ge", 0.4434, 0.8206, 0.1563], ["Ge", 0.4118, 0.172, 0.6297], ["O", 0.7112, 0.6546, 0.5266], ["N", 0.7337, 0.5624, 0.3114], ["Mg", 0.4284, 0.0298, 0.8548], ["N", 0.4401, 0.8521, 0.8068], ["Ge", 0.6577, 0.2627, 0.208], ["O", 0.0482, 0.1258, 0.6144], ["Ge", 0.726, 0.6586, 0.9557], ["Ge", 0.7641, 0.8914, 0.6954], ["Mg", 0.2839, 0.259, 0.9172], ["Ge", 0.1702, 0.6973, 0.6701], ["N", 0.7361, 0.3766, 0.1469], ["O", 0.4822, 0.4823, 0.7401], ["O", 0.0581, 0.6995, 0.5705], ["O", 0.2234, 0.5668, 0.6985], ["O", 0.9792, 0.1434, 0.2043], ["Ge", 0.5616, 0.2027, 0.9919], ["Mg", 0.0188, 0.2882, 0.2684], ["O", 0.5536, 0.5599, 0.1446], ["Mg", 0.1876, 0.9165, 0.8363], ["Ge", 0.2181, 0.4202, 0.4448], ["O", 0.3738, 0.2784, 0.7253]]}, "structure_after_r2scan": {"lattice_angstrom": [[11.83, 0.182, -0.151], [0.182, 12.265, 0.251], [-0.151, 0.251, 11.892]], "sites_fractional": [["Ge", 0.9809, 0.4175, 0.4941], ["Ge", 0.5977, 0.1596, 0.4615], ["O", 0.9606, 0.6216, 0.1935], ["Ge", 0.8384, 0.2675, 0.8795], ["N", 0.9052, 0.4019, 0.8674], ["N", 0.9663, 0.9125, 0.1687], ["O", 0.9356, 0.3333, 0.396], ["Mg", 0.8701, 0.1261, 0.6382], ["Mg", 0.6159, 0.9968, 0.102], ["O", 0.7022, 0.1053, 0.1859], ["Ge", 0.1651, 0.054, 0.6228], ["O", 0.7072, 0.1876, 0.5566], ["Ge", 0.5503, 0.7924, 0.8973], ["O", 0.4696, 0.2274, 0.511], ["N", 0.5905, 0.6506, 0.902], ["O", 0.9766, 0.9732, 0.371], ["Ge", 0.9626, 0.846, 0.3089], ["Mg", 0.6468, 0.1382, 0.72], ["O", 0.7713, 0.9837, 0.0349], ["Mg", 0.3729, 0.5752, 0.6168], ["O", 0.4766, 0.0983, 0.7091], ["O", 0.1712, 0.0068, 0.2195], ["O", 0.2787, 0.7441, 0.6051], ["O", 0.1286, 0.7486, 0.1044], ["Mg", 0.1928, 0.3958, 0.7242], ["Mg", 0.7105, 0.3483, 0.6197], ["O", 0.7776, 0.5181, 0.0621], ["O", 0.8052, 0.2296, 0.7448], ["Ge", 0.0299, 0.0356, 0.2428], ["O", 0.7124, 0.2547, 0.9607], ["O", 0.4272, 0.9009, 0.5546], ["Ge", 0.0854, 0.6106, 0.1145], ["Ge", 0.6656, 0.5558, 0.4346], ["O", 0.8637, 0.7552, 0.357], ["O", 0.7701, 0.0205, 0.7153], ["Ge", 0.8832, 0.6139, 0.3181], ["O", 0.3309, 0.8447, 0.374], ["O", 0.9525, 0.5892, 0.7075], ["Ge", 0.4793, 0.5645, 0.2371], ["Mg", 0.5933, 0.5807, 0.7436], ["O", 0.2069, 0.5448, 0.1636], ["O", 0.2344, 0.3219, 0.0961], ["O", 0.4603, 0.3083, 0.9097], ["Ge", 0.7958, 0.8587, 0.9872], ["O", 0.2406, 0.002, 0.7425], ["Ge", 0.0936, 0.6542, 0.4399], ["O", 0.3941, 0.4504, 0.2644], ["Mg", 0.2494, 0.0186, 0.07], ["O", 0.3615, 0.4411, 0.5167], ["O", 0.5393, 0.8991, 0.2349], ["N", 0.1847, 0.3632, 0.334], ["O", 0.9344, 0.1943, 0.9688], ["O", 0.1286, 0.9447, 0.979], ["Ge", 0.471, 0.3544, 0.7656], ["O", 0.5903, 0.291, 0.7207], ["Ge", 0.7182, 0.4613, 0.1914], ["O", 0.531, 0.6017, 0.37], ["O", 0.1743, 0.947, 0.524], ["O", 0.3213, 0.1061, 0.9623], ["Ge", 0.9153, 0.491, 0.9874], ["Ge", 0.25, 0.4057, 0.2081], ["Ge", 0.4965, 0.8208, 0.6657], ["Ge", 0.0409, 0.8597, 0.0515], ["O", 0.7058, 0.8491, 0.8629], ["Mg", 0.4909, 0.9155, 0.39], ["Ge", 0.8673, 0.4794, 0.7347], ["O", 0.5359, 0.2537, 0.1155], ["O", 0.9367, 0.8244, 0.9469], ["O", 0.4257, 0.6836, 0.1675], ["O", 0.5599, 0.0842, 0.9491], ["O", 0.2577, 0.1511, 0.5634], ["O", 0.5833, 0.2549, 0.343], ["O", 0.3249, 0.8802, 0.123], ["N", 0.9737, 0.5648, 0.4364], ["O", 0.4976, 0.681, 0.6444], ["O", 0.8898, 0.3985, 0.6103], ["O", 0.6256, 0.4292, 0.4902], ["O", 0.0946, 0.7669, 0.3384], ["O", 0.0317, 0.5853, 0.9793], ["Mg", 0.0676, 0.3056, 0.9858], ["Ge", 0.29, 0.8603, 0.5122], ["O", 0.8648, 0.795, 0.6999], ["Mg", 0.8366, 0.1242, 0.0858], ["Mg", 0.2241, 0.8434, 0.2471], ["Mg", 0.4803, 0.3745, 0.4249], ["O", 0.7212, 0.4825, 0.7207], ["O", 0.1144, 0.7582, 0.791], ["Mg", 0.956, 0.7055, 0.8251], ["Mg", 0.881, 0.6847, 0.581], ["O", 0.9808, 0.4008, 0.093], ["O", 0.8374, 0.6127, 0.8949], ["O", 0.7539, 0.7447, 0.0681], ["O", 0.1222, 0.4073, 0.5568], ["O", 0.5419, 0.8553, 0.0283], ["O", 0.6371, 0.8528, 0.6326], ["O", 0.5836, 0.0303, 0.4269], ["O", 0.1716, 0.3265, 0.867], ["O", 0.223, 0.5888, 0.4372], ["Ge", 0.4573, 0.8224, 0.1475], ["Ge", 0.3866, 0.1823, 0.6244], ["O", 0.7378, 0.637, 0.5216], ["N", 0.7534, 0.5486, 0.3057], ["Mg", 0.4122, 0.0345, 0.8494], ["N", 0.4546, 0.8639, 0.8034], ["Ge", 0.6513, 0.2343, 0.2139], ["O", 0.028, 0.0963, 0.6332], ["Ge", 0.7201, 0.6356, 0.9793], ["Ge", 0.7518, 0.8829, 0.717], ["Mg", 0.2991, 0.263, 0.9562], ["Ge", 0.1612, 0.6865, 0.6779], ["N", 0.7654, 0.3248, 0.1992], ["O", 0.4598, 0.4915, 0.7422], ["O", 0.0593, 0.7193, 0.5656], ["O", 0.2218, 0.5577, 0.6978], ["O", 0.9645, 0.156, 0.198], ["Ge", 0.5683, 0.2211, 0.9776], ["Mg", 0.9404, 0.3109, 0.2377], ["O", 0.5807, 0.5078, 0.1497], ["Mg", 0.1725, 0.8971, 0.8341], ["Ge", 0.229, 0.4373, 0.4496], ["O", 0.3464, 0.2977, 0.7054]]}, "run_times": ["r²SCAN and HSE06 on the channel's crystal in our DFT code (4 atoms): 11 s on 16 vCPUs (Intel Xeon).", "melt, quench and vibrations of the glass with PET-MAD, 6 runs (121 atoms): 3,193 to 3,471 s each on 4 vCPUs (AMD EPYC).", "r²SCAN relaxation of the glass in our DFT code, 6 runs (121 atoms): 292 to 993 s each on 16 vCPUs (AMD EPYC, Intel Xeon).", "levels of the glass in our DFT code, once with HSE06 and twice with dielectric-dependent PBE0, 6 runs (121 atoms): 410 to 2,894 s each on 16 vCPUs (AMD EPYC, Intel Xeon).", "melt and quench of the insulator on the channel with PET-MAD, 10 runs (303 atoms): 1,592 to 7,774 s each on 16 vCPUs (AMD EPYC).", "r²SCAN relaxation of the stack in our DFT code, 10 runs (393 atoms): 361 to 806 s each on 16 vCPUs (AMD EPYC, Intel Xeon)."]}